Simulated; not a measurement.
{"series": "Exchange of Cl in SiCl3Z with NH3, in the gas", "what_changes": "the ligand Z, which stays", "about": "These values are gathered from the members' own records, and the series may have further members that aren't given here. A pair of members is compared in the methods that have both. The methods disagree on it if two put it in opposite orders, each by more than any stated margin, and it's otherwise too close to tell if one is within that margin. Signs are counted likewise. A percentage is null where the mean size is within the margin. Agreement between methods doesn't show that they're right.", "quantities": [{"quantity": "the reaction's enthalpy at 298 K, in kJ/mol", "methods_and_checks": ["Single points, in Gaussian bases, on PBE0-D3(BJ) structures, with shared vibrational and spin–orbit terms. CCSD(T) is in a triple-zeta basis, with MP2's correction to quadruple zeta. A member may never have been made. The check that follows covers only the members that are marked as within it. On 30 measured exchange enthalpies (nearly all the mean, per ligand, of replacing all of a centre's halides, methyls or hydrides with HF or water), ωB97M-V is off by a mean of 5 kJ/mol (11%), and passes the marks that were set beforehand."], "members": [{"member": "SiHCl3 (Z = H)", "note": "It's within the check.", "ωB97M-V": 21.8, "PBE0-D3(BJ)": 24.4, "r²SCAN-D4": 24.2, "ωB97M(2)": 21.2, "CCSD(T)": 20.7}, {"member": "SiMeCl3 (Z = Me)", "note": "It's within the check.", "ωB97M-V": 25.9, "PBE0-D3(BJ)": 28.7, "r²SCAN-D4": 28.2, "ωB97M(2)": 25.5, "CCSD(T)": 24.5}, {"member": "Si(nPr)Cl3 (Z = nPr, propyl)", "note": "It's within the check.", "ωB97M-V": 26.9, "PBE0-D3(BJ)": 29.9, "r²SCAN-D4": 29.4, "ωB97M(2)": 26.8, "CCSD(T)": 25.7}, {"member": "Si(SiCl3)Cl3 (Z = SiCl3, trichlorosilyl)", "note": "It's within the check.", "ωB97M-V": 20.1, "PBE0-D3(BJ)": 22.9, "r²SCAN-D4": 21.9, "ωB97M(2)": 19.8, "CCSD(T)": 19.1}, {"member": "SiCl4 (Z = Cl)", "note": "It's within the check.", "ωB97M-V": 14.5, "PBE0-D3(BJ)": 17.2, "r²SCAN-D4": 16.8, "ωB97M(2)": 14.0, "CCSD(T)": 13.4}], "agreement": {"margin": 4.0, "all methods": {"on_each_member's_sign": {"agree": 5, "disagree": 0}, "on_each_pair's_order": {"agree": 7, "disagree": 0, "too_close_to_tell": 3}}, "PBE0-D3(BJ) against ωB97M-V": {"on_each_member's_sign": {"agree": 5, "disagree": 0}, "on_each_pair's_order": {"agree": 8, "disagree": 0, "too_close_to_tell": 2}, "mean_difference": 2.78, "mean_absolute_difference_as_percent_of_the_mean_size": 12.7, "mean_absolute_difference_in_changes_between_members_as_percent_of_their_mean_size": 2.9}, "r²SCAN-D4 against ωB97M-V": {"on_each_member's_sign": {"agree": 5, "disagree": 0}, "on_each_pair's_order": {"agree": 7, "disagree": 0, "too_close_to_tell": 3}, "mean_difference": 2.26, "mean_absolute_difference_as_percent_of_the_mean_size": 10.3, "mean_absolute_difference_in_changes_between_members_as_percent_of_their_mean_size": 4.9}, "ωB97M(2) against ωB97M-V": {"on_each_member's_sign": {"agree": 5, "disagree": 0}, "on_each_pair's_order": {"agree": 8, "disagree": 0, "too_close_to_tell": 2}, "mean_difference": -0.38, "mean_absolute_difference_as_percent_of_the_mean_size": 1.7, "mean_absolute_difference_in_changes_between_members_as_percent_of_their_mean_size": 3.9}, "CCSD(T) against ωB97M-V": {"on_each_member's_sign": {"agree": 5, "disagree": 0}, "on_each_pair's_order": {"agree": 7, "disagree": 0, "too_close_to_tell": 3}, "mean_difference": -1.16, "mean_absolute_difference_as_percent_of_the_mean_size": 5.3, "mean_absolute_difference_in_changes_between_members_as_percent_of_their_mean_size": 2.9}}}, {"quantity": "the saddle point's enthalpy over the separate reactants at 298 K, in kJ/mol", "methods_and_checks": ["Single points, in Gaussian bases, on PBE0-D3(BJ) structures, with shared vibrational and spin–orbit terms. CCSD(T) is in a triple-zeta basis, with MP2's correction to quadruple zeta. A member may never have been made. The check that follows covers only the members that are marked as within it. A check on 9 measured activation energies (of β-hydride elimination from alkyls of B, Al and Ga, and of the decay of SiH4, Si2H6 and GeH4) missed its marks, as only 5 gave a saddle in PBE0. With ωB97M-V added for such saddles, 9 of the same cases give one, and ωB97M-V is off by a mean of 10 kJ/mol (6.3%), and most on Si2H6, whose saddle lies under its products. Its changes between like molecules are 83% off, and too few are clear for a verdict. Any complex of the two reactants isn't calculated here. Where a Lewis acid meets a base such as NH3 or H2O, the barrier from their complex can be higher by 100 kJ/mol or more."], "members": [{"member": "SiHCl3 (Z = H)", "ωB97M-V": 53.4, "PBE0-D3(BJ)": 44.1, "r²SCAN-D4": 45.0, "ωB97M(2)": 56.7, "CCSD(T)": 59.4}, {"member": "SiMeCl3 (Z = Me)", "ωB97M-V": 55.6, "PBE0-D3(BJ)": 48.9, "r²SCAN-D4": 50.5, "ωB97M(2)": 59.3, "CCSD(T)": 62.2}, {"member": "Si(nPr)Cl3 (Z = nPr, propyl)", "ωB97M-V": 51.8, "PBE0-D3(BJ)": 45.8, "r²SCAN-D4": 47.5, "ωB97M(2)": 55.5, "CCSD(T)": 58.3}, {"member": "Si(SiCl3)Cl3 (Z = SiCl3, trichlorosilyl)", "ωB97M-V": 40.4, "PBE0-D3(BJ)": 31.6, "r²SCAN-D4": 31.5, "ωB97M(2)": 44.2, "CCSD(T)": 46.5}, {"member": "SiCl4 (Z = Cl)", "ωB97M-V": 71.8, "PBE0-D3(BJ)": 63.3, "r²SCAN-D4": 64.4, "ωB97M(2)": 75.6, "CCSD(T)": 78.4}], "agreement": {"margin": 4.0, "all methods": {"on_each_member's_sign": {"agree": 5, "disagree": 0}, "on_each_pair's_order": {"agree": 7, "disagree": 0, "too_close_to_tell": 3}}, "PBE0-D3(BJ) against ωB97M-V": {"on_each_member's_sign": {"agree": 5, "disagree": 0}, "on_each_pair's_order": {"agree": 7, "disagree": 0, "too_close_to_tell": 3}, "mean_difference": -7.86, "mean_absolute_difference_as_percent_of_the_mean_size": 14.4, "mean_absolute_difference_in_changes_between_members_as_percent_of_their_mean_size": 13.1}, "r²SCAN-D4 against ωB97M-V": {"on_each_member's_sign": {"agree": 5, "disagree": 0}, "on_each_pair's_order": {"agree": 7, "disagree": 0, "too_close_to_tell": 3}, "mean_difference": -6.82, "mean_absolute_difference_as_percent_of_the_mean_size": 12.5, "mean_absolute_difference_in_changes_between_members_as_percent_of_their_mean_size": 18.8}, "ωB97M(2) against ωB97M-V": {"on_each_member's_sign": {"agree": 5, "disagree": 0}, "on_each_pair's_order": {"agree": 7, "disagree": 0, "too_close_to_tell": 3}, "mean_difference": 3.66, "mean_absolute_difference_as_percent_of_the_mean_size": 6.7, "mean_absolute_difference_in_changes_between_members_as_percent_of_their_mean_size": 1.7}, "CCSD(T) against ωB97M-V": {"on_each_member's_sign": {"agree": 5, "disagree": 0}, "on_each_pair's_order": {"agree": 7, "disagree": 0, "too_close_to_tell": 3}, "mean_difference": 6.36, "mean_absolute_difference_as_percent_of_the_mean_size": 11.6, "mean_absolute_difference_in_changes_between_members_as_percent_of_their_mean_size": 2.6}}}]}